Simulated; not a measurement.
{"fragment": "chd", "formula": "C6H8", "covered_by": "I*, 6 in the cell, or 5.3 a nm²", "abbreviations": {"chd": "1,3-cyclohexadiene, C6H8"}, "face": "Mo(110)", "about": "Part of a network of reactions for the thermal atomic layer deposition of Mo on itself. The slab was cut from the crystal at rev-vdW-DF2's lattice (a = 3.149 Å), and is 6.7 Å thick, with its lowest 50% of atoms held. In rev-vdW-DF2's tests of this slab with Cl, CO and an adatom, a finer k-mesh than the energies' moved an energy of adsorption by up to 0.03 eV (1.5%), a wider cell (where the site was the same) by 0.02 eV (0.8%), and more held layers by 0.02 eV (0.9%), where the percentages are of those energies' mean size. ", "method": "Plane-wave PAW DFT in our DFT code. rev-vdW-DF2 made the structures and vibrations, from starts that learned potentials proposed, and r²SCAN+rVV10, optB88-vdW and RPBE are single points on those structures. optB88-vdW is close kin to rev-vdW-DF2, so their agreement shows little. RPBE has no dispersion, so it binds large fragments too weakly, to the slab and to each other. A star marks what is adsorbed. Energies are electronic, with no zero-point energy unless they say so. PET-MAD ran with D3 dispersion. The slab is Mo64, with its lowest 32 atoms held, in a cell of 1.12 nm² by 27.5 Å, with a dipole correction. Its k-mesh is 2×2 shifted for structures and 3×3 for energies, which are extrapolated from a Gaussian smearing of 0.2 eV. Each energy had a search for lower electronic states. rev-vdW-DF2's also tested for a magnet, and the other methods have spin only where it found one. In a bond or a structure the slab's atoms are marked (s) and the layer's (l), and z is from the slab's highest atom under the layer alone. Atoms count as bonded within 1.22 times the sum of their covalent radii plus 0.1 Å, and hollows of different stacking aren't told apart. Wavenumbers are with the slab held still, so by the reduced mass the stretch of a bond to one of its atoms is too low, by up to about half where that atom is much the lighter. The layer is held still too, so the stretch of a heavy atom's bond to one of its light atoms can be several times too low. The layer's copies are spectators, and whatever the equation names is added to them. Every structure has that same count, which stay whole on the slab but are arranged anew, and its energy is taken against the layer alone, as its own search arranged it, which needn't be the lowest way. What is added can squeeze the spectators into the rest of a small cell, which can cost more than on a wide face at this coverage. Only a metal atom that is added, bare or in a complex, may bond to spectators, and not if one of its ligands is their like. Any other bond to one counts as another species, and so as another step. Whether such a layer would form, or last at a process's temperature, isn't tested here.", "the_layer_alone_in_rev-vdW-DF2": {"copies_by_their_bonds": {"I to 3 Mo": 6}}, "known_errors": ["Against 9 binding energies of H, O and small molecules on Ru, Rh and Ir, derived from measurements, the mean absolute error was 0.33 eV (29% of the mean size) in rev-vdW-DF2, 0.49 (43%) in r²SCAN+rVV10, 0.33 (29%) in optB88-vdW and 0.29 (25%) in RPBE. In rev-vdW-DF2, all of them were too strong. RPBE's error is mostly that of NH₃ and two alkanes, which it binds too weakly or not at all. In rev-vdW-DF2, 7 differences between them of over 0.2 eV (0.61 on average) were 25% off, and 100% had the right sign. So rev-vdW-DF2 missed our pass mark (0.2 eV and 25%, with differences under 50% off and 85% right in sign). Trends between faces are barely tested. No measured case had a halogen, a precursor or a large ligand, or was on Mo or a compound.", "That check is of clean faces. Among spectators only two values were checked, water's binding among O on Ru and CO's barrier to burning among O on Rh (with 0.44 of a layer, against the measured 0.5), and the mean absolute error was 0.18 eV (20% of the mean size) in rev-vdW-DF2, 0.33 (37%) in r²SCAN+rVV10, 0.18 (21%) in optB88-vdW and 0.27 (30%) in RPBE. These are too few for a pass.", "A lower arrangement may exist. A fragment that is no step's reactant has seldom had such a start.", "Of 161 random states and tops on covered faces, a search twice as long from another seed found one lower by over 0.1 eV for 29 (18%), by 1.12 eV at most, and only a higher one for 25. It found one for 1 of the 2 that had none.", "In 14 random cases with no spin in the narrower cells, VASP's r²SCAN+rVV10 gave the saddles' heights over their two ends within 0.008 eV of this program's on average (1.0% of their mean size), and 0.04 eV at worst."], "search": "The learned potential PET-MAD relaxed 72 starts, and then 32 changes to the lowest. Some were set aside, as it broke up (2 starts). Another learned potential relaxed the lowest again. DFT relaxed 5 of the proposed structures.", "reaction": "chd(g) → chd*", "its_energy_eV": {"covered": {"rev-vdW-DF2": -0.44, "r²SCAN+rVV10": -0.65, "optB88-vdW": -0.19, "RPBE": 1.89, "range": "2.54 eV, 321% of their mean size (0.46 eV without RPBE)", "signs": "differ, but only by RPBE's"}, "clean": {"rev-vdW-DF2": -2.67, "r²SCAN+rVV10": -3.04, "optB88-vdW": -2.45, "RPBE": -1.0}}, "rise_from_the_clean_face_eV": {"rev-vdW-DF2": 2.23, "r²SCAN+rVV10": 2.39, "optB88-vdW": 2.26, "RPBE": 2.89, "range": "0.66 eV, 27% of their mean size (0.16 eV without RPBE)", "signs": "agree"}, "in_rev-vdW-DF2": {"bonded": "C to 2 Mo (×3); C to 1 Mo (×2); H to 1 Mo", "bonded_on_the_clean_face": "C to 2 Mo (×2); C to 1 Mo (×2); H to 1 Mo (×2); C to 3 Mo", "bonds_to_the_slab_Å": {"C1–Mo(s)": [2.31, 2.41], "C3–Mo(s)": [2.43, 2.45], "C5–Mo(s)": [2.26, 2.55], "C7–Mo(s)": [2.62], "H9–Mo(s)": [2.04], "C13–Mo(s)": [2.26]}, "own_bonds_Å": {"C1–C3": 1.47, "C3–C5": 1.48, "C5–C7": 1.53, "C7–H9": 1.15, "C7–C10": 1.51, "C1–C13": 1.49, "C10–C13": 1.51}, "bader_charge_e": -1.06, "bader_charges_e": {"C1": -0.3, "C3": -0.26, "C5": -0.32, "C7": -0.01, "C10": 0.06, "C13": -0.25}, "work_function_eV": {"the_layer_alone": 4.17, "with_it": 4.02}, "wavenumbers_cm-1": "155 178 221 263 282 306 368 425 503 513 549 690 751 784 812 845 888 912 927 976 1000 1051 1084 1137 1145 1157 1217 1262 1284 1293 1299 1326 1428 1514 2374 2864 2931 2977 3005 3008 3021 3030", "to_the_nearest_spectators_Å": ["H12–I(l) 2.60", "H2–I(l) 2.63", "H6–I(l) 2.76"], "structure_Å": "C1 0.00 0.00 1.96; H2 -0.50 0.83 2.45; C3 -0.63 -1.32 2.01; H4 -1.51 -1.45 2.65; C5 0.26 -2.51 1.94; H6 -0.27 -3.40 2.31; C7 1.64 -2.41 2.58; H8 1.73 -3.20 3.35; H9 2.54 -2.68 1.92; C10 1.88 -1.03 3.15; H11 1.25 -0.92 4.06; H12 2.92 -0.90 3.49; C13 1.48 0.04 2.15; H14 1.81 1.03 2.46; Mo(s) -1.55 -0.07 0.12; Mo(s) 1.10 0.00 -0.07; Mo(s) -0.76 -2.55 -0.08; Mo(s) 1.89 -2.66 -0.01; I(l) 5.12 -1.40 2.19; I(l) -3.13 0.89 2.26; I(l) 1.04 -5.83 2.31"}, "run_times": ["a search for a fragment's layers with the learned potential PET-MAD (74 atoms): 528 s on 16 vCPUs (AMD EPYC).", "anneals by molecular dynamics, and relaxations with a learned potential, and not DFT (70 atoms): 91 s on one shared H100.", "relaxations with a learned potential, and not DFT, 2 runs (70 to 84 atoms): 1 to 2 s each on one shared H100.", "rev-vdW-DF2 relaxation of a slab in our DFT code, 10 runs (70 to 84 atoms): 46 to 1,398 s each on 16 vCPUs (AMD EPYC, Intel Xeon).", "rev-vdW-DF2 single point on a slab in our DFT code, with a search for lower electronic states, 5 runs (70 to 84 atoms): 26 to 886 s each on 16 vCPUs (AMD EPYC, Intel Xeon).", "a search for a fragment's poses with the learned potential PET-MAD (78 atoms): 209 s on 16 vCPUs (AMD EPYC).", "a search for a fragment's poses among spectators with the learned potential PET-MAD (84 atoms): 358 s on 16 vCPUs (AMD EPYC).", "r²SCAN+rVV10 single point on a slab in our DFT code, with a search for lower electronic states, 2 runs (70 to 84 atoms): 209 to 292 s each on 16 vCPUs (AMD EPYC, Intel Xeon).", "optB88-vdW single point on a slab in our DFT code, with a search for lower electronic states, 2 runs (70 to 84 atoms): 52 to 158 s each on 16 vCPUs (AMD EPYC, Intel Xeon).", "RPBE single point on a slab in our DFT code, with a search for lower electronic states, 2 runs (70 to 84 atoms): 98 to 138 s each on 16 vCPUs (Intel Xeon).", "rev-vdW-DF2 force constants of an adsorbate by finite differences in our DFT code, 3 runs (84 atoms): 991 to 2,118 s each on 16 vCPUs (Intel Xeon)."]}